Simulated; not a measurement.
{"formula": "K2CeBiSe4", "space_group": "P2/m", "property": "altermagnetism and spin splitting", "method": {"name": "r²SCAN+rVV10", "program": "dft", "known_error": "Its classing of a given order agreed with a second analysis for all 137 antiferromagnets in our tests, so it is as sure as the calculated order and structure."}, "notes": ["These values belong to the calculated collinear order, which may well not be the real one, and another order would have others.", "The values leave out spin–orbit coupling.", "The remaining notes are on the crystal's structure and ground state.", "r²SCAN leaves the 4f electron of trivalent Ce at the Fermi level, which can make an insulator a metal. A partly filled 4f shell has several states in r²SCAN, and a calculation can end in one that is up to 0.1 eV per atom above the lowest.", "The ground state leaves out spin–orbit coupling, which may narrow or close its gap.", "Beside the open 4f shell of trivalent Ce, Eu or Yb, the gap in r²SCAN+rVV10 usually opens at the 4f levels, and was 4 to 8 times too narrow in our tests on five oxides.", "r²SCAN+rVV10 can choose the wrong magnetic order, or give one to a crystal that really has none."], "caution": "The crystal's structure or ground state is in some doubt; see the notes after the results.", "values": {"is_altermagnet": false, "largest_spin_moment_within_a_sphere_μB": 1.02}, "structure": {"cell": {"a": 7.475, "b": 4.317, "c": 7.971, "beta": 108.2}, "sites": [["K", "1a", 0, 0, 0], ["K", "1e", 0.5, 0.5, 0], ["Ce", "1f", 0, 0.5, 0.5], ["Bi", "1g", 0.5, 0, 0.5], ["Se", "2m", 0.2403, 0, 0.7149], ["Se", "2n", 0.2635, 0.5, 0.2849]], "relaxed_in": "r²SCAN+rVV10", "starting_structure": "a calculated one from the Alexandria database"}, "ground_state": {"method": "r²SCAN+rVV10", "program": "dft", "energy_above_hull_meV_per_atom": 1, "magnetic_order": "antiferromagnetic", "kind_of_order_is_decided_in_this_method": false}, "notes_on_the_results": {"notes": ["In the calculated order, spins are opposed in all of the Ce–Ce pairs at 4.32 Å. The real crystal's pattern can be another.", "It isn't an altermagnet, since a translation takes one spin's atoms to the other's, which makes the two spins' bands the same at every k-point. None of the orders that were searched is one.", "The remaining notes are on the crystal's structure and ground state.", "The magnetic order is undecided, since the states that were compared may fill their orbitals differently."]}}